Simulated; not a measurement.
{"formula": "Mg2Ag4Zn3", "space_group": "C2/m", "property": "orbital make-up of the electronic states", "method": {"name": "r²SCAN, with Löwdin's projections of the states", "program": "our DFT code", "known_error": "In our tests on 61 crystals, our DFT code and VASP agreed within 0.05 eV on a centre and 1 point on a share nine times in ten, but another choice of orbitals often changes a share by 10 to 60% of itself, and typically moves a centre by 0.1 eV, or by 0.3 for an early metal's d and 0.7 for a metal's p."}, "notes": ["Our DFT code projects the states on free atoms' orbitals, made orthogonal by Löwdin's method, and our own script averages over energy, so counts and shares are approximate.", "A shell's centre is the mean energy of the middle 80% of its filled states, over all its element's atoms, and its marks are the means around their 10% and 90% points. Its count includes its share of the bonds, so a formally empty shell has one too.", "In our tests against measurement (in arXiv:1505.05245 and arXiv:2007.11150), r²SCAN put the d states of Zn and Cd 1.6 to 3.2 eV too high.", "Energies are from the Fermi level, and states are counted down to −12 eV, or −17 for Zn 3d. A shell may have gaps between its marks, so its centre is a mean and needn't be a level. Weight in a distant band can pull a mark far out, and the centre too.", "Densities of states are of both spins, and are converged to about 5%, except beside narrow peaks and in dips. Those at the Fermi level are averaged over about 0.1 eV, so beside a steep edge they take in its tail."], "caution": "Some of these results are doubtful; see the notes after them.", "structure": {"cell": {"a": 7.989, "b": 4.485, "c": 8.333, "beta": 87.69}, "sites": [["Mg", "4i", 0.3594, 0, 0.7716], ["Ag", "4i", -0.0366, 0, 0.3341], ["Ag", "4i", 0.3189, 0, 0.1062], ["Zn", "2a", 0, 0, 0], ["Zn", "4i", 0.296, 0, 0.4292]], "relaxed_in": "r²SCAN", "starting_structure": "a calculated one from the Alexandria database"}, "values": {"filled_shells": {"Ag 4d": {"electrons_per_atom": 9.9, "centre_eV": -5.4, "lower_mark_eV": -6.5, "upper_mark_eV": -4.5}, "Zn 3d": {"electrons_per_atom": 10.0, "centre_eV": -7.68, "lower_mark_eV": -8.0, "upper_mark_eV": -7.0}}, "states_at_the_fermi_level_per_eV_per_atom": 0.24, "mean_states_per_eV_per_atom_in_ranges_from_the_fermi_level": {"−1.5 to 0 eV": 0.29, "−0.3 to 0 eV": 0.26, "0 to 0.3 eV": 0.23, "0 to 1.5 eV": 0.22}, "shares_at_the_fermi_level_percent": {"Ag 4d": 5, "Zn 3d": 1, "the rest": 94}, "states_at_the_fermi_level_per_eV_per_atom_of_its_element": {"Ag 4d": 0.028, "Zn 3d": 0.004}}, "ground_state": {"method": "r²SCAN", "program": "our DFT code", "energy_above_hull_meV_per_atom": 26, "magnetic_order": "none"}, "notes_on_the_results": {"notes": ["Within 1.5 eV of the Fermi level the density of states, per eV and atom and averaged over about 0.1 eV, is highest (0.33) at −1.20 eV. Within 1.5 eV of the Fermi level it is lowest (0.19) at +1.40 eV.", "The rest of the states lies in shells that aren't named, such as most elements' outer s, or in no orbital, as between the atoms. At the Fermi level it is so large that the named shells are a poor description. Most metals' empty p shells aren't projected on, so their neighbours' counts and shares take in part of that weight.", "The remaining notes are on the crystal's structure and ground state.", "The crystal's relaxation moved far from the starting structure."]}, "run_times": {"this_property": ["Our DFT code, r²SCAN single point with density of states (9 atoms, 405 k-points, 2,312-point k-mesh for the density of states): 61 s on 16 vCPUs (Intel Xeon)."]}}